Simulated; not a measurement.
{"formula": "RbIO4", "space_group": "I4_1/a", "property": "relaxed structure and formation energy", "method": {"name": "r²SCAN", "program": "our DFT code", "known_error": "On oxides and halides in our tests, it missed measured formation enthalpies by 0.07 eV per atom and volumes by 1% on average. Its competing phases and elements may have used one too. Put on one zero, their energies agreed within 0.13 meV per atom in nine of ten, but about one magnetic run in fifty ended in another state."}, "notes": ["A learned potential took the relaxation's first steps, and DFT finished it. No distortion of lower symmetry was looked for, except any that an order of spins or orbitals brings, so the crystal may be unstable against one.", "The values with spin–orbit coupling rest on a further run, with no atom moved. All the others leave it out. In our tests on six compounds, our DFT code and VASP differed by 0.01 eV per atom on average in the coupling's effect on the formation energy.", "The hull is built from a list of measured and predicted phases of these elements, in the same method. Most of those were relaxed by a learned potential and then loosely by DFT, which in a few left the potential's cell as it was.", "The formation energy is relative to bcc Rb, solid I₂ and O₂ molecules.", "The gap in r²SCAN is typically 20 to 30% too narrow, by our tests."], "structure": {"origin_choice": 2, "cell": {"a": 5.954, "c": 12.894}, "sites": [["Rb", "4a", 0, 0.25, 0.125], ["I", "4b", 0, 0.25, 0.625], ["O", "16f", 0.1263, 0.0386, 0.7027]], "relaxed_in": "r²SCAN", "before_relaxation": {"source": "a measured one from the Crystallography Open Database", "space_group": "I4_1/a", "origin_choice": 2, "cell": {"a": 5.92, "c": 13.042}, "sites": [["Rb", "4a", 0, 0.25, 0.125], ["I", "4b", 0, 0.25, 0.625], ["O", "16f", 0.1204, 0.0351, 0.7012]]}}, "values": {"formation_energy_eV_per_atom": -0.75, "energy_above_hull_meV_per_atom": 93, "cohesive_energy_eV_per_atom": 2.98, "band_gap_eV": 3.26, "gap_is_direct": false, "least_direct_gap_eV": 3.28, "density_g_per_cm3": 4.02, "volume_Å3_per_atom": 19.05, "magnetic_order": "none", "formation_energy_with_spin_orbit_eV_per_atom": -0.737, "band_gap_with_spin_orbit_eV": 3.27, "least_direct_gap_with_spin_orbit_eV": 3.27, "dimensions_of_bonding": 3, "is_polar": false, "nearest_neighbours_Å": {"I–O": 1.78, "Rb–O": 2.91}, "neighbours": {"Rb": "8 O (4 at 2.91 and 4 at 2.98 Å) [RbO₈ triangular dodecahedron]", "I": "4 O at 1.78 Å [IO₄ tetrahedron]", "O": "1 I at 1.78 Å and 2 Rb at 2.91 and 2.98 Å"}, "lowest_mixture_of_other_formulas": [{"formula": "RbIO3", "space_group": "R3m", "share_of_atoms": 0.833, "formation_energy_eV_per_atom": -1.006, "structure_is_from": "the Materials Project"}, {"formula": "O2", "space_group": "C2/m", "share_of_atoms": 0.167, "formation_energy_eV_per_atom": -0.028, "structure_is_from": "the Materials Project"}], "energy_above_that_mixture_meV_per_atom": 93}, "measured": ["Measured at an unlisted temperature: a = 5.920 Å and c = 13.042 Å (Hoppe et al., Zeitschrift für anorganische und allgemeine Chemie 625, 1135, 1999; COD 1521183). The relaxed volume is the same. In the measured cell, the relaxed fractional coordinates put every atom within 0.05 Å of its measured place.", "The measured refractive index is 1.621, for light polarised along c, by grain immersion in white light, on a powder (Swanson et al., NBS Monograph 25, Section 2, 1963).", "The measured refractive index is 1.603, for light polarised in the basal plane, by grain immersion in white light, on a powder (Swanson et al., NBS Monograph 25, Section 2, 1963).", "Measured: density 3.918 g/cm³ (tetragonal H0_4).", "Measured: density 3.918 g/cm³ (tetragonal, given as specific gravity).", "Measured: volume 19.04 Å³/atom (diffraction)."], "notes_on_the_results": {"notes": ["Another structure of this formula, one built by analogy with a form of CsIO₄, in space group Pnma, lies 17 meV per atom above the crystal.", "The relaxed crystal is itself among the listed phases, one from the Materials Project, and the Materials Project or the COD lists a sample in its space group.", "No moments survive from a start with parallel spins.", "The band gap is indirect, from a point near k = (0.17, 0.19, 0) to Γ. At their nearest, the two edges' k-points lie 0.27 Å⁻¹ apart. The least direct gap lies at Γ. Here k is in the reciprocal axes of the conventional cell."]}, "run_times": {"relaxation_and_ground_state": ["Our DFT code, r²SCAN single point, 3 runs (12 atoms): from 5 s (32 k-points) to 11 s (36 k-points, spin-polarised) on 4 vCPUs, summing to 26 s.", "Our DFT code, r²SCAN relaxation (12 atoms, 36 k-points, 6 steps): 7 s on 4 vCPUs (AMD EPYC 9R45).", "Our DFT code, r²SCAN single point with band energies, 2 runs (12 atoms, 36 k-points): 5 s (bands at 13 k-points) and 13 s (bands at 63 k-points) on 4 vCPUs (AMD EPYC).", "Our DFT code, r²SCAN+SOC single point with band energies (12 atoms, 32 k-points, bands at 10 k-points): 5 s on 16 vCPUs (AMD EPYC).", "Together these used 4.7 vCPU-minutes."]}}